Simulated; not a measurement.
{"formula": "MnBO3", "space_group": "R-3", "property": "effective masses", "method": {"name": "r²SCAN+U without spin–orbit coupling or phonons, as the bare bands' conductivity masses, averaged over each edge's carriers at 300 K", "program": "The DFT code and BoltzTraP2 26.3.1", "known_error": "We have no test on magnets, whose masses depend strongly on the functional and the U."}, "notes": ["A carrier's mass is the harmonic mean over directions.", "The distance to the next band is the least at one k-point, among the states within 0.1 eV of the edge.", "A density-of-states mass is that of one band with both spins which would hold as many carriers.", "The moments are held in their order, which a real crystal may have lost at 300 K. Another order, even of nearly the same energy, can halve or double a heavy mass.", "These masses can depend strongly on the U, and with the same U two codes differed by a quarter in one of our tests. Real carriers in such a crystal may hop as small polarons, which are left out.", "Coordinates of k are in the reciprocal axes of the conventional cell.", "The remaining notes are on the crystal's structure and ground state.", "In our tests on oxides of divalent Mn or Ni, the gap in r²SCAN with a U was mostly too narrow, by up to 1.8 eV.", "r²SCAN+U can choose the wrong magnetic order, or give one to a crystal that really has none."], "caution": "Some of these results are doubtful; see the notes after them.", "values": {"electron_mass_mₑ": 2.6, "electron_masses_by_direction_mₑ": {"in the ab plane": 2.8, "along c": 2.3}, "electron_density_of_states_mass_mₑ": 6.2, "effective_density_of_conduction_states_at_300_K_per_cm3": 3.8e+20, "conduction_bottom_at": "near k = (0.4, −0.2, 0.84)", "distance_to_the_next_conduction_band_of_its_spin_eV": 0.11, "distance_to_the_conduction_bottom_of_the_other_spin_eV": 1.33, "hole_mass_mₑ": 1.4, "hole_masses_by_direction_mₑ": {"in the ab plane": 1.3, "along c": 1.9}, "hole_density_of_states_mass_mₑ": 2.5, "effective_density_of_valence_states_at_300_K_per_cm3": 9.6e+19, "valence_top_at": "zone-boundary point k = (0.5, 0, 0.5)", "distance_to_the_next_valence_band_of_its_spin_eV": 0.03, "distance_to_the_valence_top_of_the_other_spin_eV": 1.5}, "structure": {"cell": {"a": 4.635, "c": 14.778}, "sites": [["Mn", "3a", 0, 0, 0], ["Mn", "3b", 0, 0, 0.5], ["B", "6c", 0, 0, 0.2407], ["O", "18f", 0.0238, 0.308, 0.2434]], "relaxed_in": "r²SCAN+U (U = 1.7 eV on Mn)", "starting_structure": "a calculated one from the Open Quantum Materials Database"}, "ground_state": {"method": "r²SCAN+U", "program": "dft", "energy_above_hull_meV_per_atom": 14, "magnetic_order": "ferromagnetic"}, "notes_on_the_results": {"notes": ["The gap of these bands, 0.92 eV, is well under HSE06's, 1.74, but HSE06 can overstate the gaps of such compounds, so either may be the nearer.", "The remaining notes are on the crystal's structure and ground state.", "The crystal lies 14 meV per atom above another structure of this formula, one from the Materials Project in space group C2/c."]}, "run_times": {"this_property": ["r²SCAN+U single point with band energies, 6 runs (10 atoms, 8×8×8 k-mesh, spin-polarised): from 7 s (bands at 1 k-point) to 15 s (bands at 320 k-points) on 16 vCPUs (AMD EPYC), summing to 62 s.", "BoltzTraP2, band interpolation and Boltzmann transport (10 atoms, 4 bands, 622 irreducible k-points): 11 s on 4 vCPUs (AMD EPYC).", "Together these used 17 vCPU-minutes."]}}